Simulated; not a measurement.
{"formula": "Ba2CoCl6", "space_group": "P2_1/c", "property": "relaxed structure and formation energy", "method": {"name": "r²SCAN+U+rVV10 (U = 2.3 eV on Co)", "program": "dft", "known_error": "On oxides and halides with a U in our tests, it missed measured formation enthalpies by 0.03 eV per atom and volumes by 2% on average. Its competing phases and elements may have used any of our builds. Put on one zero, their energies agreed within 0.13 meV per atom in nine of ten, but about one magnetic run in fifty ended in another state."}, "notes": ["A learned potential took the relaxation's first steps, and DFT finished it. No distortion of lower symmetry was looked for, except any that an order of spins or orbitals brings, so the crystal may be unstable against one.", "The hull is built from a list of measured and predicted phases of these elements, in the same method. Most of those were relaxed by a learned potential and then loosely by DFT, which in a few left the potential's cell as it was.", "The energies of the metals with a U, and of O₂, F₂ and Cl₂, each have a shift that is fitted to measured formation enthalpies.", "A label such as Ba1 counts that element's sites, in the structure's order.", "The formation energy is relative to bcc Ba, Co's fitted energy and Cl₂'s fitted energy.", "Our list of phases has no other structure of this formula, so none was compared.", "In our tests on five chlorides and bromides, the gap in r²SCAN with a U was up to 1.5 eV too narrow.", "r²SCAN+U+rVV10 can choose the wrong magnetic order, or give one to a crystal that really has none."], "caution": "Some of these results are doubtful; see the notes after them.", "values": {"formation_energy_eV_per_atom": -2.316, "energy_above_hull_meV_per_atom": 8, "band_gap_eV": 3.22, "gap_is_direct": false, "least_direct_gap_eV": 3.24, "density_g_per_cm3": 3.89, "volume_Å3_per_atom": 25.9, "magnetic_order": "antiferromagnetic", "kind_of_order_is_decided_in_this_method": false, "net_moment_μB_per_formula_unit": 0.0, "dimensions_of_bonding": 3, "is_polar": false, "nearest_neighbours_Å": {"Co–Cl": 2.36, "Ba–Cl": 3.1}, "neighbours": {"Ba1": "9 Cl at 3.10 to 3.55 Å", "Ba2": "10 Cl at 3.11 to 3.80 Å", "Co": "6 Cl at 2.36 to 2.52 Å [CoCl₆ octahedron, angles 81 to 103°]", "Cl1 and Cl5": "1 Co at 2.41 to 2.48 Å and 3 Ba at 3.12 to 3.29 Å", "Cl2": "4 Ba at 3.11 to 3.23 Å", "Cl3": "1 Co at 2.52 Å and 4 Ba (2 at 3.22, 1 at 3.55 and 1 at 3.56 Å)", "Cl4": "1 Co at 2.36 Å and 3 Ba (1 at 3.10, 1 at 3.13 and 1 at 3.80 Å)", "Cl6": "2 Co at 2.46 and 2.50 Å (99° apart) and 2 Ba at 3.11 and 3.13 Å"}, "shortest_distances_of_other_pairs_Å": {"Co–Co": 3.76}, "lowest_mixture_of_other_formulas": [{"formula": "BaCl2", "space_group": "Pnma", "share_of_atoms": 0.667, "formation_energy_eV_per_atom": -2.955, "structure_is_from": "the Materials Project"}, {"formula": "CoCl2", "space_group": "R-3m", "share_of_atoms": 0.333, "formation_energy_eV_per_atom": -1.06, "structure_is_from": "the Materials Project"}], "energy_above_that_mixture_meV_per_atom": 8}, "measured": ["Measured at an unlisted temperature: a = 9.141 Å, b = 8.114 Å, c = 15.698 Å and β = 125.39° (Assoud et al., Zeitschrift für anorganische und allgemeine Chemie 626, 2103, 2000; COD 1541946). The relaxed volume is 1.8% smaller. In the measured cell, the relaxed fractional coordinates put every atom within 0.03 Å of its measured place.", "Measured: volume 26.37 Å³/atom (diffraction)."], "structure": {"cell": {"a": 9.058, "b": 8.08, "c": 15.588, "beta": 125.18}, "sites": [["Ba", "4e", 0.0257, 0.2204, 0.4055], ["Ba", "4e", 0.4332, 0.1061, 0.2961], ["Co", "4e", 0.2996, 0.6425, 0.4317], ["Cl", "4e", 0.0102, 0.0783, 0.2055], ["Cl", "4e", 0.2113, 0.1032, 0.6357], ["Cl", "4e", 0.249, 0.5679, 0.5701], ["Cl", "4e", 0.286, 0.5735, 0.961], ["Cl", "4e", 0.3634, 0.7304, 0.3034], ["Cl", "4e", 0.3695, 0.149, 0.9253]], "relaxed_in": "r²SCAN+U+rVV10 (U = 2.3 eV on Co)", "before_relaxation": {"source": "a measured one from the Crystallography Open Database", "space_group": "P2_1/c", "cell": {"a": 9.141, "b": 8.114, "c": 15.698, "beta": 125.39}, "sites": [["Ba", "4e", 0.026, 0.2201, 0.406], ["Ba", "4e", 0.431, 0.1072, 0.2951], ["Co", "4e", 0.2995, 0.6435, 0.4301], ["Cl", "4e", 0.0108, 0.0786, 0.2049], ["Cl", "4e", 0.2133, 0.1018, 0.6355], ["Cl", "4e", 0.2485, 0.5695, 0.5707], ["Cl", "4e", 0.2851, 0.5757, 0.9615], ["Cl", "4e", 0.3631, 0.7306, 0.3031], ["Cl", "4e", 0.3696, 0.1481, 0.9261]]}}, "notes_on_the_results": {"notes": ["The lowest orders that were compared lie within 1 meV per magnetic atom of each other, so in this method the crystal would order only below about 10 K, if at all, unless other pairs of spins couple more strongly.", "Through its 9 Cl, Ba1 shares faces with 3 Ba and 1 Co, edges with 4 Ba and 1 Co, and corners with 4 Ba and 3 Co. Through its 10 Cl, Ba2 shares faces with 5 Ba and 1 Co, edges with 3 Ba and 1 Co, and corners with 2 Ba and 4 Co. Through its 6 Cl, Co shares faces with 2 Ba, edges with 2 Ba and 1 Co, and corners with 7 Ba.", "The relaxed crystal is itself among the listed phases, one from the Materials Project, and the Materials Project or the COD lists a sample in its space group.", "The magnetic order is undecided, since the lowest states are too close to rank with confidence.", "Occupations of the d shells' natural orbitals, out of 1 for each spin, with U = 2.3 eV on Co: Co, majority 1.00 × 5 and minority 0.99 × 2, 0.14, 0.12, 0.04.", "The electrons with a U may settle in several states, and this is the lowest that a search found in this cell.", "The band gap is indirect, from the zone-boundary point k = (0.5, 0.5, 0) to Γ. The least direct gap lies at the zone-boundary point k = (0.5, 0.5, 0). Here k is in the reciprocal axes of the conventional cell."]}, "run_times": {"relaxation_and_ground_state": ["The learned potential PET-OMat, first guess at the structure, which DFT may not use (36 atoms): 9 s on 4 vCPUs (AMD EPYC).", "r²SCAN+U+rVV10 single point, 26 runs: from 10 s (36 atoms, 12 k-points, light settings) to 2.2 min (36 atoms, 48 k-points, spin-polarised) on 16 vCPUs (AMD EPYC), summing to 14 min.", "r²SCAN+U+rVV10 search for the lowest filling of the orbitals, 2 runs (36 atoms, 4 k-points, spin-polarised, light settings): 47 s to 17 min each on 16 vCPUs (AMD EPYC).", "r²SCAN+U+rVV10 relaxation (36 atoms, 12 k-points, spin-polarised, 5 steps): 36 s on 16 vCPUs (AMD EPYC).", "r²SCAN+U+rVV10 single point with band energies, 3 runs (36 atoms, 48 k-points, spin-polarised): from 1.8 min (bands at 63 k-points) to 3.2 min (bands at 116 k-points) on 16 vCPUs (AMD EPYC), summing to 6.9 min.", "Together these used 11 vCPU-hours."]}}